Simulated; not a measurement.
{"material": "amorphous Al₀.₈Ca₀.₂O₁.₄ on GaP", "family": "amorphous insulators on silicon, germanium and other cubic channels", "design": {"channel": "GaP", "host": "Al", "guest": "Ca", "share": 0.2, "nitrogen": 0}, "what": "one cell of amorphous Al₀.₈Ca₀.₂O₁.₄", "formula": "Al40Ca10O70", "method": "Quenched from the melt with the learned potential PET-MAD, which also gave the vibrations, and relaxed with its cell in r²SCAN (our DFT code). The gap with vibrations is from one snapshot, so its difference from the gap at rest is noisy. A gap is at Γ. It passes over one filled level for every 20 anions, and up to as many empty ones that are spread over fewer than ten atoms. Our DFT code is version 0.2.0, and VASP is version 6.6.1, in our patched build r10. PET-MAD gives forces in two ways, as the gradient of its energy and by a quicker direct prediction, which needn't agree with it. This cell was quenched with the gradient, and the glasses in the method's own check against measurements with the direct forces. The optical permittivity is from r²SCAN in VASP.", "check_against_measurements": {"summary": "This method failed its check, against internal photoemission from one group on 12 channels and photoemission from seven groups on silicon. Between channels, a change in the insulator's conduction edge over the channel's valence edge was 0.68 eV off (root mean square), where 0.5 was allowed and predicting no change gives 0.70. A change of insulator was 0.69 eV off for electrons, against 0.64, and 0.87 for holes, against 0.92. Without silica, both were about twice as far off as predicting no change. Against internal photoemission, the conduction edges of insulators other than silica lay 0.5 eV too low on silicon, on average, and 0.5 eV too high on germanium. Barriers for holes were 0.7 eV too high on average, and Al₂O₃'s and HfO₂'s on silicon 0.9 to 2.3 eV too high. Nine of the alloy channels weren't compared, SiGe among them. The channel's gap, which the barrier for electrons subtracts, is unchecked, as are the density, the permittivity and the bonds.", "properties": {}}, "caveats": ["By our own rule, a cell is partly crystallised if its cations' strongest Bragg peak is over half a perfect crystal's. Glassy ones have 0.15 to 0.4 of it, and some lie between.", "The hybrid's gaps of these glasses can miss those of real films by about 2 eV either way. Silica's is 9.9 eV against a measured 8.9 (Afanas'ev and Stesmans, 2000)."], "quench_ps": 14.1, "partly_crystallised": false, "density_g_cm3": 3.045, "optical_permittivity_zz": 2.8, "gap_ev": {"r2scan": 4.369, "hse06": 5.413, "dielectric_dependent_pbe0": 7.21, "dielectric_dependent_pbe0_with_vibrations": 6.988}, "cations": {"Al": {"anions_around": 4.45, "median_bond_angstrom": 1.794}, "Ca": {"anions_around": 6.6, "median_bond_angstrom": 2.437}}, "largest_force_left_ev_angstrom": 0.034, "structure_from_learned_potential": {"lattice_angstrom": [[11.344, 0.0, 0.0], [0.0, 11.344, 0.0], [0.0, 0.0, 11.344]], "sites_fractional": [["Al", 0.7721, 0.8936, 0.2764], ["O", 0.1598, 0.308, 0.0192], ["Al", 0.577, 0.5648, 0.1944], ["O", 0.4994, 0.8783, 0.0126], ["O", 0.4032, 0.5247, 0.5426], ["O", 0.3618, 0.9653, 0.6119], ["O", 0.9669, 0.8516, 0.0045], ["Al", 0.7585, 0.0852, 0.4814], ["O", 0.1257, 0.3055, 0.5292], ["Al", 0.6886, 0.7096, 0.472], ["O", 0.1914, 0.8429, 0.8845], ["Ca", 0.4497, 0.3578, 0.3792], ["O", 0.3186, 0.1964, 0.3972], ["O", 0.4422, 0.9654, 0.2548], ["Al", 0.133, 0.0284, 0.2686], ["O", 0.6329, 0.2237, 0.7696], ["O", 0.3666, 0.3627, 0.142], ["O", 0.9935, 0.6508, 0.5968], ["O", 0.8597, 0.089, 0.0069], ["O", 0.2572, 0.1505, 0.8047], ["O", 0.0593, 0.0217, 0.903], ["O", 0.2553, 0.1274, 0.1874], ["O", 0.8276, 0.3209, 0.8676], ["O", 0.0001, 0.0548, 0.1848], ["O", 0.5898, 0.1777, 0.0572], ["Al", 0.8386, 0.7655, 0.0272], ["Al", 0.0618, 0.4411, 0.5621], ["O", 0.1747, 0.5248, 0.6248], ["Al", 0.1755, 0.2502, 0.3971], ["Al", 0.1141, 0.1024, 0.7851], ["Al", 0.212, 0.9306, 0.565], ["Ca", 0.794, 0.4156, 0.4702], ["Al", 0.8992, 0.1625, 0.2878], ["O", 0.0676, 0.1426, 0.3654], ["Ca", 0.2928, 0.9297, 0.0359], ["O", 0.1812, 0.8946, 0.1966], ["Al", 0.4176, 0.6397, 0.4277], ["Al", 0.2392, 0.6978, 0.9083], ["O", 0.8185, 0.0314, 0.6151], ["O", 0.2059, 0.7842, 0.6008], ["O", 0.33, 0.7223, 0.031], ["Al", 0.3858, 0.1111, 0.2813], ["Al", 0.5679, 0.2115, 0.6219], ["O", 0.5174, 0.1894, 0.2978], ["Al", 0.4937, 0.3829, 0.0458], ["O", 0.1963, 0.9457, 0.4094], ["O", 0.9692, 0.5417, 0.19], ["O", 0.0552, 0.7375, 0.353], ["Al", 0.6136, 0.8953, 0.8943], ["O", 0.6154, 0.4251, 0.9384], ["Al", 0.1879, 0.8063, 0.3276], ["O", 0.0497, 0.6918, 0.8142], ["O", 0.8296, 0.014, 0.3569], ["O", 0.6276, 0.8888, 0.7387], ["Al", 0.1315, 0.672, 0.6704], ["Al", 0.9486, 0.3471, 0.7778], ["Al", 0.5441, 0.8831, 0.1667], ["Al", 0.7738, 0.8927, 0.6771], ["Al", 0.98, 0.0062, 0.0401], ["Al", 0.0171, 0.591, 0.9296], ["O", 0.8344, 0.2159, 0.444], ["O", 0.8313, 0.6468, 0.3947], ["Al", 0.8544, 0.6365, 0.2402], ["Al", 0.3181, 0.5132, 0.6895], ["Al", 0.9782, 0.6516, 0.4467], ["O", 0.0256, 0.4489, 0.8637], ["O", 0.7608, 0.1775, 0.1978], ["O", 0.2635, 0.4018, 0.8011], ["O", 0.3013, 0.7011, 0.3435], ["O", 0.6814, 0.9572, 0.1635], ["O", 0.8775, 0.6207, 0.9756], ["O", 0.4453, 0.2754, 0.924], ["O", 0.4202, 0.2117, 0.6739], ["O", 0.9251, 0.3165, 0.248], ["O", 0.6815, 0.4988, 0.7387], ["O", 0.4749, 0.5472, 0.3128], ["O", 0.927, 0.4109, 0.6391], ["O", 0.5035, 0.7431, 0.5076], ["Ca", 0.8304, 0.1032, 0.8173], ["Al", 0.3513, 0.2772, 0.8036], ["O", 0.6671, 0.0392, 0.9211], ["Ca", 0.3073, 0.5766, 0.1746], ["Al", 0.1678, 0.4202, 0.9216], ["Al", 0.6192, 0.2346, 0.1983], ["O", 0.4547, 0.0357, 0.844], ["O", 0.5213, 0.6855, 0.8666], ["Ca", 0.4388, 0.7859, 0.6957], ["Ca", 0.9943, 0.1463, 0.5559], ["O", 0.4668, 0.4767, 0.7399], ["O", 0.0081, 0.491, 0.4226], ["O", 0.5986, 0.3844, 0.1727], ["O", 0.6529, 0.5612, 0.5072], ["O", 0.7646, 0.7664, 0.5929], ["O", 0.1675, 0.3584, 0.2749], ["O", 0.2882, 0.6471, 0.7693], ["O", 0.4827, 0.5473, 0.0601], ["O", 0.1659, 0.5699, 0.9822], ["Al", 0.691, 0.3608, 0.8189], ["Al", 0.5641, 0.5419, 0.8446], ["O", 0.1238, 0.0232, 0.652], ["O", 0.7127, 0.7961, 0.9547], ["Ca", 0.8453, 0.6505, 0.7286], ["O", 0.7302, 0.561, 0.1933], ["Al", 0.7214, 0.079, 0.07], ["O", 0.0056, 0.2071, 0.7541], ["Al", 0.4852, 0.7113, 0.0186], ["Al", 0.3686, 0.0696, 0.7232], ["Al", 0.2362, 0.2822, 0.1465], ["Al", 0.5479, 0.1465, 0.9053], ["O", 0.6681, 0.8314, 0.3714], ["O", 0.609, 0.0968, 0.5261], ["O", 0.5892, 0.3441, 0.5468], ["O", 0.5459, 0.7263, 0.1675], ["O", 0.8965, 0.8743, 0.7746], ["Al", 0.0321, 0.8593, 0.8586], ["Ca", 0.5077, 0.9337, 0.4522], ["O", 0.8397, 0.7816, 0.1864], ["Al", 0.023, 0.4278, 0.2778], ["Al", 0.5582, 0.487, 0.6037], ["Ca", 0.8168, 0.4115, 0.0924]]}, "structure_after_r2scan": {"lattice_angstrom": [[11.728, 0.208, 0.297], [0.208, 11.243, -0.011], [0.297, -0.011, 10.763]], "sites_fractional": [["Al", 0.7591, 0.895, 0.2824], ["O", 0.208, 0.2982, 0.9876], ["Al", 0.5677, 0.588, 0.1869], ["O", 0.487, 0.8904, 0.9939], ["O", 0.398, 0.5232, 0.5281], ["O", 0.354, 0.9745, 0.6043], ["O", 0.003, 0.8029, 0.0177], ["Al", 0.7649, 0.0864, 0.4949], ["O", 0.1171, 0.3225, 0.5372], ["Al", 0.7196, 0.7078, 0.4776], ["O", 0.2082, 0.8509, 0.8674], ["Ca", 0.4499, 0.3603, 0.3602], ["O", 0.3089, 0.2199, 0.3851], ["O", 0.4174, 0.9609, 0.2486], ["Al", 0.1262, 0.048, 0.2716], ["O", 0.6362, 0.2391, 0.7603], ["O", 0.3649, 0.3672, 0.1516], ["O", 0.0071, 0.6263, 0.6052], ["O", 0.8577, 0.9718, 0.0406], ["O", 0.2736, 0.1195, 0.8303], ["O", 0.0573, 0.0088, 0.9242], ["O", 0.2528, 0.1258, 0.1797], ["O", 0.8294, 0.3051, 0.8853], ["O", 0.9961, 0.0819, 0.1875], ["O", 0.5781, 0.1348, 0.0575], ["Al", 0.8376, 0.8026, 0.0116], ["Al", 0.0563, 0.4648, 0.5675], ["O", 0.1876, 0.5222, 0.6167], ["Al", 0.168, 0.2698, 0.3976], ["Al", 0.1287, 0.0935, 0.8055], ["Al", 0.211, 0.9378, 0.5622], ["Ca", 0.7937, 0.4188, 0.4727], ["Al", 0.8821, 0.1683, 0.2795], ["O", 0.0743, 0.1559, 0.3794], ["Ca", 0.2904, 0.9412, 0.0291], ["O", 0.1377, 0.9091, 0.1792], ["Al", 0.3898, 0.652, 0.418], ["Al", 0.2294, 0.6974, 0.9077], ["O", 0.8422, 0.0304, 0.6208], ["O", 0.197, 0.7903, 0.5998], ["O", 0.3251, 0.7284, 0.0256], ["Al", 0.3747, 0.1103, 0.2827], ["Al", 0.5638, 0.2264, 0.6191], ["O", 0.5104, 0.1636, 0.3111], ["Al", 0.4942, 0.3815, 0.0494], ["O", 0.1922, 0.9517, 0.3981], ["O", 0.9671, 0.5515, 0.1568], ["O", 0.0312, 0.7614, 0.3654], ["Al", 0.6174, 0.9073, 0.8635], ["O", 0.6169, 0.4157, 0.9415], ["Al", 0.1626, 0.8123, 0.3232], ["O", 0.0773, 0.684, 0.8299], ["O", 0.819, 0.018, 0.3515], ["O", 0.6703, 0.8645, 0.713], ["Al", 0.1416, 0.666, 0.67], ["Al", 0.9564, 0.3479, 0.807], ["Al", 0.5281, 0.8954, 0.1514], ["Al", 0.814, 0.8824, 0.6688], ["Al", 0.0063, 0.9571, 0.0834], ["Al", 0.0088, 0.6081, 0.9896], ["O", 0.8325, 0.2184, 0.4467], ["O", 0.8281, 0.6284, 0.3788], ["Al", 0.836, 0.6324, 0.2135], ["Al", 0.3246, 0.505, 0.6836], ["Al", 0.9546, 0.6695, 0.4597], ["O", 0.0199, 0.4532, 0.9005], ["O", 0.7597, 0.1719, 0.1692], ["O", 0.2696, 0.4012, 0.7967], ["O", 0.271, 0.6992, 0.3295], ["O", 0.6554, 0.96, 0.1876], ["O", 0.8647, 0.6457, 0.9645], ["O", 0.4517, 0.2682, 0.9335], ["O", 0.4191, 0.2209, 0.6838], ["O", 0.9046, 0.3295, 0.2456], ["O", 0.7049, 0.5019, 0.7507], ["O", 0.4652, 0.5587, 0.3046], ["O", 0.9305, 0.4109, 0.6615], ["O", 0.4518, 0.7608, 0.4996], ["Ca", 0.8775, 0.0746, 0.8409], ["Al", 0.3317, 0.2668, 0.8455], ["O", 0.6954, 0.0489, 0.8959], ["Ca", 0.3034, 0.5746, 0.1655], ["Al", 0.1668, 0.4321, 0.919], ["Al", 0.6091, 0.2014, 0.1969], ["O", 0.4999, 0.0294, 0.8094], ["O", 0.529, 0.6917, 0.8527], ["Ca", 0.4056, 0.7851, 0.6964], ["Ca", 0.9963, 0.1698, 0.5708], ["O", 0.4778, 0.4875, 0.7325], ["O", 0.9997, 0.4979, 0.4155], ["O", 0.5879, 0.3547, 0.1774], ["O", 0.649, 0.5835, 0.5231], ["O", 0.8341, 0.7567, 0.5667], ["O", 0.1477, 0.361, 0.254], ["O", 0.2919, 0.6403, 0.7668], ["O", 0.4836, 0.5502, 0.0522], ["O", 0.1691, 0.5698, 0.0027], ["Al", 0.7068, 0.3596, 0.818], ["Al", 0.5727, 0.5424, 0.8409], ["O", 0.121, 0.0298, 0.6585], ["O", 0.7007, 0.826, 0.9654], ["Ca", 0.8563, 0.6295, 0.7543], ["O", 0.7137, 0.556, 0.1834], ["Al", 0.7197, 0.0437, 0.0621], ["O", 0.0286, 0.211, 0.7883], ["Al", 0.4757, 0.7232, 0.0044], ["Al", 0.3869, 0.0729, 0.7181], ["Al", 0.2436, 0.2832, 0.1411], ["Al", 0.5662, 0.1502, 0.8908], ["O", 0.673, 0.8311, 0.3982], ["O", 0.6184, 0.1, 0.5371], ["O", 0.5865, 0.3534, 0.5258], ["O", 0.5352, 0.7396, 0.1575], ["O", 0.9158, 0.8638, 0.7878], ["Al", 0.0524, 0.8474, 0.8604], ["Ca", 0.5133, 0.941, 0.4524], ["O", 0.8263, 0.7846, 0.1835], ["Al", 0.008, 0.4347, 0.2641], ["Al", 0.542, 0.4966, 0.5801], ["Ca", 0.7794, 0.3817, 0.0926]]}, "run_times": ["r²SCAN and HSE06 on the channel's crystal in our DFT code (8 atoms): 15 s on 16 vCPUs (AMD EPYC).", "melt and quench of the insulator on the channel with PET-MAD, 10 runs (244 atoms): 553 to 1,349 s each on 16 vCPUs (AMD EPYC, Intel Xeon).", "r²SCAN relaxation of the stack in our DFT code, 10 runs (244 atoms): 131 to 268 s each on 16 vCPUs (AMD EPYC, Intel Xeon).", "melt, quench and vibrations of the glass with PET-MAD, on its energy's gradient, 6 runs (120 atoms): 3,834 to 4,713 s each on 4 vCPUs (AMD EPYC, Intel Xeon).", "r²SCAN relaxation of the glass in our DFT code, 6 runs (120 atoms): 92 to 249 s each on 16 vCPUs (AMD EPYC, Intel Xeon).", "levels of the glass in our DFT code, once with HSE06 and twice with dielectric-dependent PBE0, 6 runs (120 atoms): 157 to 395 s each on 16 vCPUs (AMD EPYC, Intel Xeon)."]}